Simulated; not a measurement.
{"formula": "GeAsSe", "space_group": "Pnna", "property": "point defect", "of": {"defect": "Se vacancy"}, "method": {"name": "r²SCAN+rVV10 supercell at one k-point, searched from several starting structures in PBEsol, corrected for its size, and set against HSE06's band edges", "program": "VASP 6.6.1, with our DFT code for the band edges and the permittivity, and pydefect 0.10.1 for the correction", "known_error": "Seven anion vacancies' levels were 0.6 eV from measured ones on average; formation energies were 0.5 eV off for Schottky and Frenkel pairs, nearly all in halides, and a like calculation of neutral oxygen vacancies was 0.8 eV off."}, "notes": ["Charges from +2 to −2 were calculated, in a supercell of 48 atoms whose images lie 10.2 Å apart. There, at one mean-value k-point, away from Γ, VASP relaxed 14 defect structures with PBEsol, and then, with r²SCAN+rVV10, the best at each charge that the defect held. A relaxation stops, often at its first step in the second functional, once it is predicted to gain under 4 meV more in the first or 8 meV in the second, and that gain is counted. One that runs out of steps may have up to 50 meV left. The size correction (after Kumagai and Oba) uses a static permittivity of 7.4 to 12.9 by axis.", "The remaining notes are on the crystal's structure and ground state.", "The gap in r²SCAN+rVV10 is typically 20 to 30% too narrow, by our tests."], "caution": "Some of these results are doubtful; see the notes after them.", "structure": {"cell": {"a": 5.085, "b": 10.188, "c": 11.907}, "sites": [["Ge", "4c", 0.25, 0, 0.2343], ["Ge", "4d", 0.7052, 0.25, 0.25], ["As", "8e", 0.0785, 0.5855, 0.8688], ["Se", "8e", 0.0716, 0.6566, 0.39]], "relaxed_in": "r²SCAN+rVV10", "starting_structure": "a measured one from the Crystallography Open Database"}, "values": {"stable_charges": null, "transition_levels": null, "formation_energy_with_fermi_level_at_valence_band_top_eV": null, "formation_energy_with_fermi_level_in_mid_gap_eV": null}, "ground_state": {"method": "r²SCAN+rVV10", "program": "our DFT code", "energy_above_hull_meV_per_atom": 0, "magnetic_order": "none"}, "notes_on_the_results": {"notes": ["The band edges are HSE06's, by our DFT code, 2.3 eV apart. Aligned by the mean electrostatic potential, HSE06's valence-band top lies 0.21 eV below r²SCAN+rVV10's, and its conduction-band bottom 0.25 eV above r²SCAN+rVV10's, whose gap is 1.81 eV with the supercell's settings. Unless it is said below, a deep level stays put while those edges move, so its depth changes by that edge's shift.", "The defect's levels aren't settled, since at a charge of +2 the whole cell rearranged. Started from the same rearrangement, the perfect supercell gains nothing that matters in PBEsol, so the rearrangement is the defect's own, and reaches too far for this cell.", "The study goes on without counting those runs of the defect, so none of the numbers below is settled. That leaves no calculated state at a charge of +2, though one there may be stable. It may lie far lower, so any formation energy below may be far too high, and any charge beyond those that were calculated is a guess. As the Fermi level rises through the gap, the defect's charge goes from 0 to −1, then −2. (0/−1) lies 1.52 eV above the valence-band top and 0.74 eV below the conduction-band bottom. (−1/−2) lies 1.96 eV above the valence-band top and 0.30 eV below the conduction-band bottom.", "At a charge of 0, its 2 nearest Ge (at first 2.37 Å away) move about 0.25 Å inwards. At a charge of −1, with one unpaired electron and 53% of the atoms' spin on two Ge and one As, its 2 nearest Ge (at first 2.37 Å away) move by 0.2 to 0.5 Å inwards. At a charge of −2, its 2 nearest Ge (at first 2.37 Å away) move by 0.2 to 0.9 Å inwards.", "Formation energy, not settled: 1.37 eV with the Fermi level in mid-gap (1.37 eV at the valence-band top and 0.33 eV at the conduction-band bottom), under the conditions of growth that favour the defect most, with a chemical potential, counted from the element at 0 K, of −0.50 eV for Se, in equilibrium with solid GeAs from the Materials Project. Under the conditions that favour it least, it costs 0.21 eV more.", "At a charge of −1 the defect can capture a hole from the valence-band top, which frees 1.52 eV. Its luminescence isn't settled, since its levels aren't, so these numbers are only for information. The atoms then move, by 3.5 amu^½ Å in mass-weighted distance, and give 0.18 eV to phonons, so the emission peaks at 1.35 eV. Of that relaxation, 0.04 eV is the correction for the cell's size, mostly for the ions' polarisation beyond it. The motion and its forces are only those within the cell. By the forces that set off that motion, the phonons' mean energy is 21 meV, and so the Huang–Rhys factor is 8.6. That makes the band 0.14 eV wide at half its height in the cold, and 0.23 eV at 300 K. The two states' parabolas cross 2.6 eV up, which is the classical barrier to capture without light. Any error in HSE06's gap passes into these energies.", "At a charge of +2 at least one starting structure didn't settle, or rearranged the whole cell, and is left out.", "These further numbers aren't settled. A state at a charge of +2 isn't counted, since the whole cell rearranged. If it is counted, then by r²SCAN+rVV10's own states, at +2, 0, −1 and −2, (+2/0) lies 0.01 eV above the valence-band top."]}, "run_times": {"this_property": ["Our DFT code, r²SCAN single point (24 atoms, 16 k-points): 13 s on 4 vCPUs (AMD EPYC).", "Our DFT code, r²SCAN single point (24 atoms, 72 k-points): 9 s on 16 vCPUs (AMD EPYC).", "Our DFT code, r²SCAN single point with band energies, 3 runs (24 atoms, 16 k-points): from 11 s (bands at 36 k-points) to 13 s (bands at 52 k-points) on 16 vCPUs (AMD EPYC), summing to 36 s.", "Our DFT code, r²SCAN single point with band energies (24 atoms, 32 k-points, bands at 4 k-points): 28 s on 4 vCPUs (AMD EPYC).", "Our DFT code, HSE06 single point with band energies (24 atoms, 20 k-points, bands at 10 k-points): 6.6 min on 32 vCPUs (AMD EPYC).", "Our DFT code, r²SCAN DFPT Γ-point phonons, permittivity and Born charges with their ground state (24 atoms, 36 k-points, further k-points of its own for the field's response): 2.3 min on 16 vCPUs (AMD EPYC).", "pydefect, finite-size charge corrections, 15 runs: 2 to 3 s each on 4 vCPUs (AMD EPYC), summing to 40 s.", "Its runs, timed or not, include those on the perfect crystal, and any on an element, but not those behind its hull of competing phases."]}}